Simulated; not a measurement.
{"material": "amorphous SiO₂/largely crystalline HfO₂ with an oxide layer of 50% Cs and 50% Hg", "family": "dipole layers between amorphous silica and largely crystalline hafnia", "design": {"dopant": "Hg", "codopant": "Cs", "share": 50}, "added_cations_1e14_per_cm2": {"Cs": 3.63, "Hg": 3.63}, "method": "Learned potentials made this structure. NEP89 quenched the two films, and PET-MAD relaxed them, and then, with every mass set to 25 u, melted the middle of the stack at 5000 K, held it at 3200 K for 4.5 ps, cooled it to 1400 K in 9 ps and then to 100 K, and relaxed it. r²SCAN at 500 eV (PAW, Γ point, dipole correction) then relaxed it for up to 12 steps, towards 0.12 eV/Å. Atoms tagged 0 stayed where the potentials put them, and those tagged 2 moved as one body. The undoped stacks' and crystalline oxides' values were calculated beforehand in the DFT code, with the same PAW files. A threshold shift is the vacuum step of a blank, which is the same stack with a layer of HfO₂, less this stack's.", "check_against_measurements": "This method missed its check: for six elements, differences between mean shifts were 0.32 V off, where 0.25 was allowed and predicting no change gives 0.44. That supports a large change's direction, and not its size. The other quantities are unchecked. No measured shift was compared for Cs. No measured shift was compared for Hg.", "limits": "There is no silicon channel, gate metal or fixed charge, and the layer was put at the interface by hand. The potentials have no explicit long-range electrostatics. PET-MAD's energies favour large dipoles more than r²SCAN's do, so it probably exaggerates differences between layers. The slab's free faces can set its gap. The melt's height is fixed by an assumed volume for each oxide, which the added thickness mostly repeats.", "note": "This is one small glass. Its step scatters from glass to glass by 0.6 to 1.2 V, depending on the layer, so only the mean of many is a prediction. A state's shares are as the DFT code divides it among the atoms, and another division would give other shares.", "zero_of_the_shifts": "The blank only adds HfO₂ to HfO₂, which should shift nothing, yet its vacuum step lies 0.26 ± 0.05 V from that of the stack with no layer, for an unknown cause. So the zero of these shifts is unsure by about that much, and those from the blank were mostly more negative than the measured ones.", "threshold_shift_of_all_cells_V": {"mean": -1.656, "standard_error": 0.107, "cells": 99, "mean_from_the_stack_with_no_layer": -1.392}, "r2SCAN": {"vacuum_step_hafnia_less_silica_eV": 0.436, "slab_gap_eV": 2.101, "highest_filled_state_shares": {"O": 0.95, "Si": 0.0, "Hf": 0.05, "Hg": 0.0, "Cs": 0.0}, "lowest_empty_state_shares": {"O": 0.52, "Si": 0.03, "Hf": 0.02, "Hg": 0.39, "Cs": 0.04}, "threshold_shift_V": -2.227, "largest_force_left_eV_per_angstrom": 0.307, "dopants": {"Cs": {"effective_coordination_number": 5.58, "oxygen_bond_angstrom": 3.06, "share_of_its_oxygens_on_Si": 0.4, "share_of_its_oxygens_on_Hf": 0.6}, "Hg": {"effective_coordination_number": 2.02, "oxygen_bond_angstrom": 2.032, "share_of_its_oxygens_on_Si": 0.43, "share_of_its_oxygens_on_Hf": 0.57}}, "Si_O_Si_bridges": 46, "oxygens_on_one_Si": 4, "O_O_bonds": 0}, "structure_from_the_learned_potentials": {"cell_angstrom": [10.5, 10.5, 30.0], "elements": "O O Si O Si O Si O O O O Si O Si O O Si O O O O O O Si O O O O Si O O O Si Si Si O O Si O O Si O Si O O Si Si O O Si O Si Si O Si Si O O O O O O O O O O O Si O O Si Si Hf O O Hf O Hf Hf O O O O O O Hf O Hf O O O O O Hf Hf O Hf Hf O O Hf Hf O O Hf Hf Hf O O Hf O Hf O O O O O O Hf Hf O O O Hf O Hf O O O O O O O O O O O O Hf O O O Hf Hf Hg Cs O Cs O O O Hg Cs Cs Hg Hg O O", "tags": "11100011000100101010111111001111011110100100110001010000101110011011010122222211221222221121222212211121121121211122221212121121112111112112112111111111111111", "positions_angstrom": [[7.286, 2.967, 10.489], [3.357, 4.513, 12.215], [1.734, 4.625, 12.452], [10.055, 2.446, 9.116], [4.059, 4.326, 6.166], [10.076, 6.903, 7.957], [1.845, 7.535, 11.368], [7.884, 1.644, 12.599], [9.13, 8.247, 6.079], [6.52, 6.773, 7.92], [8.006, 0.011, 6.011], [4.847, 8.465, 11.293], [5.602, 4.932, 6.1], [1.937, 6.441, 5.858], [1.387, 7.308, 9.861], [5.473, 0.71, 6.748], [8.405, 5.724, 13.454], [7.048, 4.171, 8.152], [8.664, 6.933, 12.37], [9.766, 10.467, 7.864], [8.89, 0.454, 10.352], [5.347, 8.238, 9.777], [4.616, 9.993, 11.85], [3.448, 2.939, 8.47], [5.21, 4.374, 10.472], [9.472, 5.669, 14.604], [3.003, 5.303, 5.32], [2.064, 6.485, 7.483], [8.726, 0.416, 11.944], [6.88, 6.094, 14.024], [2.2, 3.201, 9.451], [1.382, 6.21, 12.197], [3.913, 1.186, 6.592], [7.691, 8.006, 11.719], [6.209, 3.561, 9.414], [6.114, 7.865, 12.141], [1.589, 4.274, 14.042], [9.46, 9.825, 6.374], [8.38, 4.301, 12.579], [7.665, 1.368, 8.205], [1.809, 9.397, 6.115], [7.923, 7.855, 10.11], [6.841, 5.403, 7.097], [6.835, 9.361, 8.124], [8.039, 9.498, 12.286], [0.886, 2.577, 10.17], [6.793, 7.977, 8.979], [0.389, 10.054, 5.59], [3.007, 0.001, 5.883], [3.906, 0.701, 12.712], [3.948, 2.685, 5.874], [4.615, 3.606, 11.803], [1.074, 7.456, 8.318], [0.328, 6.162, 5.553], [9.141, 1.09, 8.88], [9.542, 6.713, 6.431], [10.174, 0.429, 12.681], [3.537, 4.511, 7.646], [5.022, 2.624, 8.82], [5.926, 3.464, 12.778], [4.099, 2.047, 11.787], [3.166, 1.264, 8.038], [1.465, 8.93, 7.678], [0.837, 3.595, 11.498], [3.45, 7.686, 11.554], [2.218, 7.992, 5.353], [1.116, 8.942, 11.766], [7.392, 3.136, 12.116], [8.254, 5.712, 6.318], [1.156, 1.028, 10.631], [6.946, 0.243, 7.254], [1.07, 0.057, 11.939], [9.859, 8.785, 24.243], [2.855, 2.288, 22.674], [8.104, 4.692, 24.67], [8.108, 0.878, 23.154], [9.854, 2.29, 22.671], [4.606, 0.878, 23.158], [4.552, 5.12, 19.418], [10.026, 3.904, 19.022], [2.856, 7.536, 22.658], [1.107, 9.93, 24.675], [9.925, 6.386, 19.035], [8.11, 9.934, 24.676], [9.858, 5.008, 22.855], [6.358, 8.787, 24.247], [6.356, 10.262, 22.865], [1.109, 6.123, 23.138], [4.539, 3.663, 20.852], [6.388, 1.15, 18.997], [4.604, 9.933, 24.68], [2.84, 9.15, 18.941], [9.862, 7.536, 22.655], [2.858, 3.541, 24.256], [6.357, 3.544, 24.251], [8.105, 2.248, 24.627], [2.867, 2.467, 20.513], [9.856, 3.542, 24.253], [9.859, 10.262, 22.859], [8.144, 4.535, 17.335], [4.627, 10.299, 19.222], [8.102, 5.05, 19.249], [4.608, 2.246, 24.631], [2.958, 1.158, 18.963], [6.398, 7.753, 20.505], [1.107, 0.877, 23.153], [9.893, 2.5, 20.516], [1.107, 6.41, 21.044], [1.107, 7.487, 24.613], [9.852, 7.793, 20.496], [1.108, 4.686, 24.671], [1.126, 5.085, 19.521], [4.242, 5.796, 16.626], [4.627, 8.881, 20.693], [6.357, 5.009, 22.85], [8.11, 7.494, 24.609], [6.352, 2.289, 22.671], [2.859, 5.006, 22.857], [2.818, 7.836, 20.526], [8.108, 6.127, 23.136], [2.797, 6.438, 19.055], [4.609, 4.69, 24.672], [2.818, 3.939, 18.959], [2.857, 8.784, 24.246], [1.125, 1.124, 20.884], [8.123, 10.357, 19.447], [1.103, 2.243, 24.628], [4.596, 6.376, 21.003], [8.09, 6.39, 20.947], [6.175, 3.913, 19.021], [6.359, 7.539, 22.657], [1.195, 0.009, 16.977], [1.156, 3.653, 20.922], [1.067, 8.924, 20.65], [8.102, 1.122, 21.029], [9.785, 1.169, 18.991], [4.611, 7.493, 24.609], [4.659, 9.827, 17.088], [6.303, 2.513, 20.525], [2.857, 10.261, 22.862], [8.1, 3.595, 20.666], [4.62, 1.112, 20.964], [4.608, 6.125, 23.136], [1.125, 10.396, 19.088], [2.794, 0.268, 15.763], [0.098, 7.635, 16.413], [8.142, 8.92, 20.868], [10.187, 2.802, 16.119], [6.283, 6.395, 18.995], [9.768, 9.175, 18.879], [4.353, 0.75, 14.274], [7.216, 5.46, 15.903], [6.628, 9.298, 14.908], [5.505, 2.515, 16.565], [2.918, 5.124, 15.294], [4.298, 7.829, 17.018], [2.304, 0.44, 12.885], [6.49, 9.154, 18.977]]}, "structure_after_r2SCAN": {"cell_angstrom": [10.5, 10.5, 30.0], "elements": "O O Si O Si O Si O O O O Si O Si O O Si O O O O O O Si O O O O Si O O O Si Si Si O O Si O O Si O Si O O Si Si O O Si O Si Si O Si Si O O O O O O O O O O O Si O O Si Si Hf O O Hf O Hf Hf O O O O O O Hf O Hf O O O O O Hf Hf O Hf Hf O O Hf Hf O O Hf Hf Hf O O Hf O Hf O O O O O O Hf Hf O O O Hf O Hf O O O O O O O O O O O O Hf O O O Hf Hf Hg Cs O Cs O O O Hg Cs Cs Hg Hg O O", "tags": "11100011000100101010111111001111011110100100110001010000101110011011010122222211221222221121222212211121121121211122221212121121112111112112112111111111111111", "positions_angstrom": [[7.262, 2.855, 10.429], [3.395, 4.421, 12.164], [1.776, 4.493, 12.478], [10.055, 2.446, 9.116], [4.059, 4.326, 6.166], [10.076, 6.903, 7.957], [1.86, 7.424, 11.378], [8.08, 1.787, 12.597], [9.13, 8.247, 6.079], [6.52, 6.773, 7.92], [8.006, 0.011, 6.011], [4.806, 8.368, 11.225], [5.602, 4.932, 6.1], [1.937, 6.441, 5.858], [1.361, 7.282, 9.862], [5.473, 0.71, 6.748], [8.57, 5.739, 13.279], [7.048, 4.171, 8.152], [8.655, 7.148, 12.426], [9.766, 10.467, 7.864], [8.901, 0.448, 10.347], [5.326, 8.112, 9.724], [4.462, 9.933, 11.513], [3.442, 2.937, 8.466], [5.266, 4.374, 10.457], [9.839, 5.552, 14.177], [3.003, 5.303, 5.32], [2.064, 6.485, 7.483], [8.753, 0.458, 11.945], [7.175, 5.938, 14.162], [2.186, 3.178, 9.43], [1.42, 6.08, 12.188], [3.913, 1.186, 6.592], [7.624, 8.136, 11.747], [6.213, 3.535, 9.394], [6.069, 7.878, 12.145], [1.754, 3.985, 14.033], [9.46, 9.825, 6.374], [8.374, 4.482, 12.203], [7.665, 1.368, 8.205], [1.809, 9.397, 6.115], [7.897, 7.944, 10.139], [6.841, 5.403, 7.097], [6.835, 9.361, 8.124], [7.901, 9.642, 12.314], [0.892, 2.524, 10.166], [6.793, 7.977, 8.979], [0.389, 10.054, 5.59], [3.007, 0.001, 5.883], [3.974, 0.595, 12.55], [3.948, 2.685, 5.874], [4.688, 3.565, 11.778], [1.074, 7.456, 8.318], [0.328, 6.162, 5.553], [9.141, 1.09, 8.88], [9.542, 6.713, 6.431], [10.216, 0.323, 12.648], [3.537, 4.511, 7.646], [5.013, 2.629, 8.792], [6.004, 3.466, 12.752], [4.231, 1.995, 11.722], [3.166, 1.264, 8.038], [1.465, 8.93, 7.678], [0.858, 3.489, 11.511], [3.468, 7.518, 11.523], [2.218, 7.992, 5.353], [1.216, 8.873, 11.796], [7.453, 3.19, 12.023], [8.254, 5.712, 6.318], [1.15, 0.95, 10.567], [6.946, 0.243, 7.254], [1.126, -0.007, 11.9], [10.415, 7.524, 23.635], [3.411, 1.027, 22.066], [8.66, 3.431, 24.062], [8.663, -0.384, 22.546], [10.409, 1.029, 22.063], [5.162, -0.384, 22.55], [5.113, 3.891, 18.749], [10.563, 2.656, 18.428], [3.411, 6.274, 22.05], [1.663, 8.668, 24.067], [10.492, 5.137, 18.417], [8.666, 8.673, 24.068], [10.413, 3.747, 22.247], [6.913, 7.525, 23.639], [6.911, 9.001, 22.257], [1.664, 4.862, 22.53], [5.092, 2.421, 20.191], [6.978, -0.089, 18.384], [5.159, 8.672, 24.072], [3.383, 7.937, 18.361], [10.418, 6.275, 22.047], [3.413, 2.28, 23.648], [6.912, 2.283, 23.643], [8.66, 0.987, 24.019], [3.434, 1.244, 19.901], [10.411, 2.281, 23.645], [10.414, 9.001, 22.251], [8.718, 3.317, 16.676], [5.179, 9.074, 18.623], [8.694, 3.778, 18.654], [5.164, 0.985, 24.023], [3.529, -0.06, 18.352], [6.95, 6.497, 19.899], [1.663, -0.384, 22.545], [10.443, 1.261, 19.938], [1.655, 5.159, 20.437], [1.663, 6.226, 24.005], [10.402, 6.525, 19.899], [1.663, 3.425, 24.063], [1.681, 3.844, 18.917], [5.002, 4.501, 16.335], [5.194, 7.636, 20.064], [6.913, 3.748, 22.242], [8.666, 6.232, 24.001], [6.908, 1.027, 22.063], [3.414, 3.745, 22.249], [3.376, 6.587, 19.921], [8.663, 4.865, 22.528], [3.313, 5.211, 18.435], [5.164, 3.429, 24.064], [3.357, 2.704, 18.316], [3.412, 7.523, 23.638], [1.687, -0.123, 20.285], [8.683, 9.106, 18.918], [1.658, 0.982, 24.02], [5.16, 5.125, 20.351], [8.646, 5.125, 20.314], [6.778, 2.692, 18.429], [6.915, 6.278, 22.049], [1.703, -1.106, 16.474], [1.715, 2.405, 20.307], [1.609, 7.664, 20.067], [8.65, -0.109, 20.448], [10.312, -0.07, 18.422], [5.166, 6.231, 24.001], [5.241, 8.616, 16.471], [6.86, 1.273, 19.924], [3.413, 8.999, 22.254], [8.665, 2.35, 20.078], [5.186, -0.13, 20.346], [5.163, 4.864, 22.528], [1.66, 9.156, 18.57], [3.327, -0.54, 15.471], [1.105, 6.559, 16.001], [8.691, 7.659, 20.298], [10.811, 1.584, 15.698], [6.858, 5.184, 18.339], [10.313, 7.932, 18.294], [4.58, 0.438, 14.033], [7.78, 4.676, 15.644], [8.067, 8.479, 15.491], [6.519, 1.469, 15.897], [3.426, 4.153, 15.162], [5.082, 6.607, 16.48], [2.354, 0.491, 12.799], [7.072, 7.907, 18.361]]}, "run_times": ["melt and quench of 2 cells with the learned potential PET-MAD, 64 runs (158 atoms): 2,548 to 8,130 s each on 4 vCPUs (AMD EPYC, Intel Xeon).", "r²SCAN relaxation, 119 runs (158 atoms): 164 to 1,508 s each on 16 vCPUs (AMD EPYC, Intel Xeon).", "HSE06 single point, 3 runs (158 atoms): 474 to 675 s each on 16 vCPUs (AMD EPYC)."]}